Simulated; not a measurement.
{"formula": "Ag2GeS3", "space_group": "Cmc2_1", "property": "refractive index and optical absorption", "method": {"name": "r²SCAN by independent particles, moved to HSE06's gap, without excitons, local fields, phonons or spin–orbit coupling", "program": "dft", "known_error": "In our tests on 54 crystals with direct gaps over 1.2 eV, it missed the refractive index measured below the gap by 3% on average, while Abbe numbers were about a quarter too high, and absorption near the edge was often only half the measured."}, "notes": ["The onsets share the error of HSE06's gap. In our tests on 80 compounds of Cu or Ag, HSE06 missed the measured gap by 0.35 eV on average, and was usually too narrow.", "The remaining notes are on the crystal's structure and ground state.", "r²SCAN puts Cu's and Ag's filled d levels too high, so such a compound's gap is typically 0.6 to 1.1 eV too narrow, and can close."], "caution": "Some of these results are doubtful; see the notes after them.", "values": {"refractive_index_at_long_wavelengths": 2.59, "electronic_permittivity": 6.71, "refractive_index_at_589_nm": 2.95, "refractive_index_at_589_nm_by_polarisation": {"along a": 2.9, "along b": 2.89, "along c": 3.06}, "birefringence_at_long_wavelengths": 0.074, "birefringence_at_589_nm": 0.166, "abbe_number": null, "onset_of_direct_absorption_at_1_per_μm_eV": 1.82, "onset_above_band_gap_eV": 0.19, "onset_of_direct_absorption_at_10_per_μm_eV": 2.47, "direct_absorption_at_589_nm_per_μm": 4.9, "efficiency_of_an_ideal_solar_cell_0.5_μm_thick_by_direct_absorption_percent": 23.0}, "structure": {"cell": {"a": 11.823, "b": 7.039, "c": 6.45}, "sites": [["Ag", "8b", 0.1553, 0.1472, 0], ["Ge", "4a", 0, 0.3411, 0.4718], ["S", "4a", 0, 0.3587, 0.8354], ["S", "8b", 0.1563, 0.196, 0.389]], "relaxed_in": "r²SCAN", "starting_structure": "a calculated one from the Materials Project"}, "measured": ["The measured optical gap is 2.04 eV, extrapolated as for an indirect gap, at an unstated temperature, by diffuse reflectance, on a polycrystalline sample, taken here to be of the form with space group Cmc2_1 (Skaggs et al., Chemistry of Materials, 2022).", "A measured optical gap includes the effect of vibrations, which usually narrow it, by as much as 1 eV in the widest gaps. The exciton's binding lowers it too, and only some calculations include that. It can lie above a calculated one where the gap is indirect or forbidden, or where it is read from a Tauc plot, which depends on the kind of transition that is assumed."], "ground_state": {"method": "r²SCAN", "program": "dft", "energy_above_hull_meV_per_atom": 0, "magnetic_order": "none"}, "notes_on_the_results": {"notes": ["Every transition is moved up by 0.67 eV, which makes the least direct gap 1.80 eV, as in HSE06. The band gap in HSE06 is 1.64 eV, and without phonons nothing is absorbed between the two.", "The transition across r²SCAN's least direct gap, at Γ, is allowed: its Kane energy 2|p|²/m is 3.9 eV, as a mean over polarisations (0.00 along a, 4.6 along b and 7.2 along c). That is summed over the 2 transitions within about 0.03 eV of the lowest.", "Some polarisation reaches 1 per μm at 1.81 eV, and at 1.98 eV all of them do, a spread of 0.17 eV. By axis, it is first reached at 1.98 eV along a, 1.82 eV along b and 1.81 eV along c.", "Up to 9 eV, the mean ε₂, smoothed, has peaks of 3.4 at 2.7 eV, 7.2 at 6.1 eV and 7.6 at 7.8 eV.", "Light of 589 nm lies above the direct gap, so the index there is the real part of a complex one, which we haven't tested and which can change fast with the wavelength. The mean index rises by 0.0433 from 656 to 486 nm, for an Abbe number of 45.1, which doesn't count, since the crystal absorbs at or near those wavelengths.", "Sunlight (AM1.5G) offers 24.4 mA/cm² above the band gap of 1.64 eV, of which a film 500 nm thick on a mirror, with no reflection at its front, absorbs 18.7. With only the radiative loss of a perfect absorber with that gap, a film's efficiency would be 23.0%."]}, "run_times": {"this_property": ["HSE06 single point with band energies (12 atoms, 64 k-points, bands at 1 k-point): 93 s on 16 vCPUs (AMD EPYC).", "r²SCAN single point with independent-particle optics, 2 runs (12 atoms, 120 k-points): 31 s (1 k-point for the optics, 18 empty bands) and 10 min (51 empty bands) on 4 vCPUs (Intel Xeon).", "Together these used 68 vCPU-minutes."]}}